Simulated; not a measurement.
{"formula": "Y4RuZn", "space_group": "C2/c", "property": "Bader charges", "method": {"name": "r²SCAN, with Bader's analysis of the density", "program": "our DFT code", "known_error": "In our tests on over 100 crystals, our DFT code's and VASP's mean charges of an element differed by 0.01 e in the median, and by about 0.3 e at most, in perchlorates, where our DFT code's match a calculation with all the electrons."}, "notes": ["Sites are numbered by element in the order of the structure's list, and are given only where an element's atoms differ by 0.05 e or more.", "A Bader charge is not an oxidation state: in a salt it's usually smaller, and in an alloy it also counts how the atoms share the space.", "Our own script averages the atoms' charges, and gives any maximum of the density on a bond between two like atoms of a non-metal or metalloid to those atoms.", "Electrons between the atoms, as in an electride, count as an atom's unless the density has a maximum there."], "caution": "The crystal's structure or ground state is in some doubt; see the notes after the results.", "structure": {"cell": {"a": 8.382, "b": 12.359, "c": 6.287, "beta": 104.43}, "sites": [["Y", "8f", 0.1041, 0.1697, 0.0351], ["Y", "8f", 0.2042, 0.419, 0.4191], ["Ru", "4e", 0, 0.0027, 0.25], ["Zn", "4e", 0, 0.6303, 0.25]], "relaxed_in": "r²SCAN", "starting_structure": "a calculated one from the Alexandria database"}, "values": {"mean_charges_e": {"Y": 1.18, "Ru": -2.54, "Zn": -2.17}, "charges_of_unlike_sites_e": {"Y1": 1.05, "Y2": 1.3}, "mean_basin_volumes_Å3": {"Y": 21.6, "Ru": 32.4, "Zn": 38.8}}, "ground_state": {"method": "r²SCAN", "program": "our DFT code", "energy_above_hull_meV_per_atom": 38, "magnetic_order": "ferromagnetic", "kind_of_order_is_decided_in_this_method": false}, "notes_on_the_results": {"notes": ["The remaining notes are on the crystal's structure and ground state.", "The magnetic order is undecided, since a rougher run with opposed spins, which are slight within the atomic spheres, ended near or below parallel spins and wasn't followed up. DFT often gives a metal weak moments that the real one lacks, so this one's may not be real."]}, "run_times": {"this_property": ["Our DFT code, r²SCAN single point with Bader charges (12 atoms, 288 k-points, spin-polarised): 65 s on 16 vCPUs (AMD EPYC)."]}}